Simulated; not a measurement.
{"formula": "Ru2ZrSi", "space_group": "Fm-3m", "property": "lattice thermal conductivity", "of": {"temperature_K": 300}, "method": {"name": "the phonons' Boltzmann equation with three-phonon, four-phonon and isotope scattering, and wave-like tunnelling between branches, on forces from r²SCAN", "program": "The DFT code, phono3py 4.13 and FourPhonon 1.3, with our own scripts for the force constants", "known_error": "In our test of r²SCAN near 300 K on 44 crystals that are bonded in three dimensions, it lay typically 13% above single crystals' measured values and 50% above polycrystals', and one in ten was off by a factor of 2."}, "notes": ["The conductivity is a mean over directions, for the perfect lattice as it is at 0 K, whether or not that survives to this temperature.", "The force constants were fitted to the forces in 72 randomly displaced supercells, with Born charges found by perturbation theory with r²SCAN.", "The strongest bonds set the cubic forces' share, which says little of a loosely held atom.", "The carriers' medians are weighted by the heat that each mode carries, and that of the free path needn't be the product of the other two. These medians follow whichever modes still carry the heat, so more scattering can raise them.", "Branches are counted from the lowest at each wavevector.", "The phonons' mesh has 3,375 wavevectors, and a listed mode's share of the heat is that of all its equivalent wavevectors together. The modes nearest Γ also stand for the longer waves that the mesh misses, so their shares, and those of the lowest frequencies, depend on the mesh.", "Tunnelling between branches is in the conductivity, and is left out of the shares of the heat and of the medians.", "The grains' walls are taken to scatter every phonon.", "The crystal is taken as perfectly ordered, and any mixing of its elements on one kind of site, as in a solid solution, would usually lower the conductivity, and greatly if their masses differ widely.", "Wavevectors q are in the reciprocal axes of the conventional cell.", "The remaining notes are on the crystal's structure and ground state.", "In an intermetallic compound, boride, carbide or silicide of a transition metal, the gap in r²SCAN can be too wide as well as too narrow."], "values": {"conductivity_W_per_m_K": 16, "isotopically_pure_conductivity_W_per_m_K": 19, "conductivity_in_100_nm_grains_W_per_m_K": 12, "frequency_below_which_heat_is_carried_in_100_nm_grains_cm-1": {"50%": 157, "90%": 235}, "percent_of_heat_by_the_lowest_three_branches_in_100_nm_grains": 61, "lattice_thermal_diffusivity_mm2_per_s": 6.3, "isochoric_heat_capacity_MJ_per_m3_K": 2.57, "heat_carriers": {"median_free_path_nm": 22, "median_speed_km_per_s": 2.9, "median_lifetime_ps": 8.8, "percent_of_heat_capacity_that_carries_half_the_heat": 4.1}, "frequency_below_which_heat_is_carried_cm-1": {"50%": 134, "90%": 220}, "percent_of_heat_by_frequency_cm-1": {"0 to 50": 16, "50 to 100": 18, "100 to 150": 21, "150 to 200": 26, "200 to 250": 12, "250 to 300": 3, "over 300": 3}, "percent_of_heat_by_branch": {"1": 16, "2": 17, "3": 35, "4": 5, "5": 7, "6": 9, "7 to 12": 10}, "modes_that_carry_the_most_heat": [{"branch": 3, "at": "q = (1/15, 1/15, 1/15)", "equivalent_wavevectors": 8, "frequency_cm-1": 39, "speed_km_per_s": 6.2, "lifetime_ps": 53, "percent_of_heat": 3.8}, {"branch": 3, "at": "q = (1/5, 1/15, 1/15)", "equivalent_wavevectors": 24, "frequency_cm-1": 76, "speed_km_per_s": 6.1, "lifetime_ps": 16, "percent_of_heat": 2.3}, {"branch": 3, "at": "q = (2/15, 0, 0)", "equivalent_wavevectors": 6, "frequency_cm-1": 47, "speed_km_per_s": 6.5, "lifetime_ps": 38, "percent_of_heat": 2.1}, {"branch": 1, "at": "q = (1/15, 1/15, 1/15)", "equivalent_wavevectors": 8, "frequency_cm-1": 23, "speed_km_per_s": 3.6, "lifetime_ps": 79, "percent_of_heat": 2.0}, {"branch": 2, "at": "q = (1/15, 1/15, 1/15)", "equivalent_wavevectors": 8, "frequency_cm-1": 23, "speed_km_per_s": 3.6, "lifetime_ps": 79, "percent_of_heat": 2.0}, {"branch": 3, "at": "q = (2/5, 4/15, 2/15)", "equivalent_wavevectors": 48, "frequency_cm-1": 154, "speed_km_per_s": 4.4, "lifetime_ps": 12, "percent_of_heat": 1.6}, {"branch": 3, "at": "q = (2/15, 2/15, 0)", "equivalent_wavevectors": 12, "frequency_cm-1": 64, "speed_km_per_s": 6.1, "lifetime_ps": 18, "percent_of_heat": 1.5}, {"branch": 3, "at": "q = (1/3, 1/5, 1/15)", "equivalent_wavevectors": 48, "frequency_cm-1": 127, "speed_km_per_s": 5.1, "lifetime_ps": 7.9, "percent_of_heat": 1.4}], "heat_capacity_weighted_anharmonic_linewidth_percent_of_frequency": 0.58, "cubic_forces_at_classical_thermal_displacements_percent_of_harmonic": 10, "four_phonon_percent_of_heat_carrying_phonons_scattering": 6, "tunnelling_percent_of_conductivity": 1}, "structure": {"cell": {"a": 6.176}, "sites": [["Ru", "8c", 0.25, 0.25, 0.25], ["Zr", "4a", 0, 0, 0], ["Si", "4b", 0.5, 0.5, 0.5]], "relaxed_in": "r²SCAN", "starting_structure": "a calculated one from the Materials Project"}, "ground_state": {"method": "r²SCAN", "program": "dft", "energy_above_hull_meV_per_atom": 0, "magnetic_order": "none"}, "notes_on_the_results": {"notes": ["The conductivity would be 7% higher without four-phonon scattering, and 3% lower in the relaxation-time approximation.", "Our own correction for the longest sound waves, which phono3py's mesh samples poorly, gives 6% of the conductivity.", "By the fitted force constants, the lowest optical mode at Γ is 217 cm⁻¹, with 40% of its kinetic energy on Si, 34% on Ru and 26% on Zr; and the lowest mode of the waves that double the cell, at L, is 124 cm⁻¹, moving the atoms mostly across the wavevector, with 63% of its kinetic energy on Ru and 37% on Zr. A mode can be low because its atoms are heavy, so these shares needn't show which atom is held most loosely.", "A separate calculation of its harmonic spectrum, by frozen waves, found no imaginary mode at its own wavevectors."]}, "run_times": {"this_property": ["Drawing of randomly displaced supercells: 1 s on 4 vCPUs (Intel Xeon).", "r²SCAN single point, 70 runs: from 9 s (28 atoms, 36 k-points) to 48 s (32 atoms, 90 k-points) on 16 vCPUs (AMD EPYC), summing to 23 min.", "r²SCAN single point, 6 runs (16 atoms): from 20 s (4×4×4 k-mesh) to 26 s (72 k-points) on 4 vCPUs (AMD EPYC), summing to 2.4 min.", "r²SCAN DFPT permittivity and Born charges with their ground state (4 atoms, 9×9×9 k-mesh, 14×14×14 k-mesh for the density and further k-points of its own for the field's response): 27 s on 4 vCPUs (AMD EPYC).", "phono3py and FourPhonon, phonon Boltzmann transport with three-phonon scattering and randomly sampled four-phonon processes, after a fit of force constants to given forces (4 atoms, 3,375 three-phonon q-points): 81 s on 16 vCPUs (Intel Xeon).", "Together these used 6.7 vCPU-hours."]}}